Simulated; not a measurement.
{"formula": "Ba2MgIn7", "space_group": "P-4m2", "property": "surface energy and work function", "of": {"face": "(0 0 1)", "terminations": ["half a plane of Ba, with In at 1.47 Å beneath it as cut", "half a plane of Ba, with In at 1.37 Å beneath it as cut"]}, "method": {"name": "r²SCAN on a slab", "program": "dft", "known_error": "In our r²SCAN tests, work functions were 0.2 eV too low on average and up to 0.7 (37 faces of 16 crystals), and five elements' mean surface energies within 21% of measurement; compounds' are untested."}, "notes": ["The surface stress is rough: in our test on one face of a metal, it went from 0.8 to 1.9 N/m with the mesh and the thickness.", "The cut leaves half of one plane on each side, and a face that ends in a whole plane can have very different values.", "The cut breaks 29.0 Ba–In (3.73 to 3.98 Å), 4.1 Ba–Mg (3.98 Å) and 4.1 In–In (2.84 Å) bonds per nm², for the two new faces together.", "The slab's two sides differ, so its energy and stress are their means, and any pair of numbers is in the order of the terminations.", "The slab is bare and stoichiometric. A learned potential (PET-OMat) chose its cut and starting positions, from which r²SCAN relaxed it, with its middle held. A reconstruction may have been missed, and no other thickness was tried."], "structure": {"cell": {"a": 4.91, "c": 12.354}, "sites": [["Ba", "2g", 0, 0.5, 0.2531], ["Mg", "1a", 0, 0, 0], ["In", "1b", 0.5, 0.5, 0], ["In", "1c", 0.5, 0.5, 0.5], ["In", "1d", 0, 0, 0.5], ["In", "2g", 0, 0.5, 0.6359], ["In", "2g", 0, 0.5, 0.8661]], "relaxed_in": "r²SCAN", "starting_structure": "a calculated one from the Alexandria database", "slab": {"atoms": 20, "thickness_A": 12.4, "surface_cell": {"a": 6.94, "b": 6.94, "gamma": 90.0}}}, "values": {"mean_surface_energy_J_per_m2": 0.74, "work_function_eV": [2.45, 2.64], "mean_tensile_surface_stress_averaged_over_directions_N_per_m": 0.8, "outer_atoms_move_out_from_slab_middle_A": [{"Ba": -0.34}, {"Ba": -0.31}]}, "ground_state": {"method": "r²SCAN", "program": "dft", "energy_above_hull_meV_per_atom": 2, "magnetic_order": "none"}, "notes_on_the_results": {"notes": ["Another cut of this face gives 0.77 J/m², as the mean of its two sides."]}, "run_times": {"this_property": ["The learned potential PET-OMat, first guess at the structure, which DFT may not use (10 atoms): 11 s on 4 vCPUs (Intel Xeon).", "The learned potential PET-OMat, screening and relaxations of candidate slabs, 3 runs (at most 112 atoms): from 28 s (1 face) to 3.6 min (12 faces) on 16 vCPUs (Intel Xeon), summing to 4.6 min.", "r²SCAN relaxation in a fixed cell, 4 runs (cell with vacuum): from 12 s (10 atoms, 64 k-points, 5 steps) to 95 s (40 atoms, 18 k-points, 6 steps) on 16 vCPUs (AMD EPYC), summing to 3.0 min.", "r²SCAN single point, 7 runs: from 16 s (10 atoms, 726 k-points) to 67 s (40 atoms, 32 k-points, cell with vacuum) on 16 vCPUs, summing to 4.5 min.", "r²SCAN single point (10 atoms, 121 k-points, cell with vacuum): 45 s on 4 vCPUs (Intel Xeon).", "Together these used 3.3 vCPU-hours.", "These runs were for 4 cuts of its faces together."]}}